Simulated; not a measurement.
{"formula": "C8H9N3O2", "space_group": "P-1", "property": "band gap", "method": {"name": "HSE06, without phonons or spin–orbit coupling, but for the values that name the coupling", "program": "dft", "known_error": "In our tests on crystals of molecules or rare-gas atoms, HSE06's gap was 2 to 4.6 eV narrower than our G₀W₀'s and 3.8 narrower than one measured band gap, though 0.3 above one edge of absorption."}, "notes": ["Coordinates of k are in the reciprocal axes of the conventional cell."], "structure": {"cell": {"a": 3.763, "b": 8.818, "c": 12.5, "alpha": 70.06, "beta": 81.5, "gamma": 78.68}, "sites": [["C", "2i", 0.0115, 0.1913, 0.2082], ["C", "2i", 0.0389, 0.9143, 0.6835], ["C", "2i", 0.1439, 0.0152, 0.8164], ["C", "2i", 0.2323, 0.1362, 0.8531], ["C", "2i", 0.2364, 0.189, 0.6235], ["C", "2i", 0.3136, 0.2762, 0.7691], ["C", "2i", 0.3415, 0.3455, 0.4301], ["C", "2i", 0.4018, 0.3937, 0.9051], ["H", "2i", 0.0156, 0.9091, 0.6001], ["H", "2i", 0.0931, 0.31, 0.185], ["H", "2i", 0.1376, 0.4512, 0.4314], ["H", "2i", 0.1368, 0.3756, 0.9524], ["H", "2i", 0.2249, 0.1179, 0.9434], ["H", "2i", 0.3589, 0.3231, 0.3492], ["H", "2i", 0.3942, 0.7077, 0.0528], ["H", "2i", 0.3967, 0.6355, 0.5547], ["H", "2i", 0.4692, 0.5095, 0.9025], ["O", "2i", 0.2366, 0.199, 0.5153], ["O", "2i", 0.3947, 0.4062, 0.7884], ["N", "2i", 0.0533, 0.8691, 0.8735], ["N", "2i", 0.1388, 0.0479, 0.699], ["N", "2i", 0.3229, 0.3013, 0.6551]], "relaxed_in": "r²SCAN+rVV10", "starting_structure": "a measured one from the Crystallography Open Database"}, "values": {"band_gap_eV": 4.27, "gap_type": "indirect", "valence_top_at": "zone-boundary point k = (0.5, 0.5, 0.5)", "conduction_bottom_at": "zone-boundary point k = (0, 0.5, 0)", "least_direct_gap_eV": 4.4, "least_direct_gap_at": "zone-boundary point k = (0, 0.5, 0)", "band_gap_with_spin_orbit_eV": 4.27}, "ground_state": {"method": "r²SCAN+rVV10", "program": "dft", "energy_above_hull_meV_per_atom": 256, "band_gap_eV": 3.49, "magnetic_order": "none"}, "notes_on_the_results": {"notes": ["Spin–orbit coupling doesn't change the gap in r²SCAN on this structure, and so is taken not to change HSE06's."]}, "run_times": {"this_property": ["HSE06 single point with band energies (44 atoms, 20 k-points, bands at 6 k-points): 25 s on 16 vCPUs (AMD EPYC).", "r²SCAN single point, 2 runs (44 atoms): 6 s (30 k-points) and 16 s (120 k-points) on 16 vCPUs (AMD EPYC).", "r²SCAN single point with band energies, 3 runs (44 atoms, 30 k-points): from 9 s (bands at 15 k-points) to 22 s (bands at 140 k-points) on 16 vCPUs (AMD EPYC), summing to 46 s.", "r²SCAN+SOC single point with band energies (44 atoms, 30 k-points, with a search for the band edges over many further k-points): 30 s on 16 vCPUs (AMD EPYC).", "Together these used 33 vCPU-minutes.", "Of these, the runs added for a study of the band edges with spin–orbit coupling (methods run: r²SCAN, r²SCAN+SOC) used 26 vCPU-minutes.", "A calculation may also rest on runs that weren't added for it."]}}